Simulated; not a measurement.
{"formula": "Mg3MnAu6", "space_group": "P2_1/m", "property": "relaxed structure and formation energy", "method": {"name": "r²SCAN", "program": "dft", "known_error": "On magnetic metals in our tests, it missed measured formation enthalpies by 0.08 eV per atom and volumes by 2% on average. Its competing phases and elements may have used any of our builds. Put on one zero, their energies agreed within 0.13 meV per atom in nine of ten, but about one magnetic run in fifty ended in another state."}, "notes": ["A learned potential took the relaxation's first steps, and DFT finished it. No distortion of lower symmetry was looked for, except any that an order of spins or orbitals brings, so the crystal may be unstable against one.", "The values with spin–orbit coupling rest on a further run, with no atom moved and the spins started along c. All the others leave it out.", "The hull is built from a list of measured and predicted phases of these elements, in the same method. Most of those were relaxed by a learned potential and then loosely by DFT, which in a few left the potential's cell as it was.", "In our tests the cohesive energies of 22 transition metals missed by 0.4 eV per atom on average, and a compound carries its elements' errors in proportion.", "The states at the Fermi level are averaged over about 0.1 eV.", "A label such as Mg1 counts that element's sites, in the structure's order.", "The formation energy is relative to hcp Mg, antiferromagnetic δ-Mn (lower in r²SCAN than its usual form) and fcc Au.", "Our list of phases has no other structure of this formula, so none was compared.", "r²SCAN can give a metal moments that are too large, or that the real one lacks, and can choose the wrong order."], "caution": "Some of these results are doubtful; see the notes after them.", "structure": {"cell": {"a": 7.771, "b": 4.711, "c": 10.14, "beta": 111.26}, "sites": [["Mg", "2e", 0.0477, 0.25, 0.3796], ["Mg", "2e", 0.2754, 0.25, 0.9854], ["Mg", "2e", 0.856, 0.25, 0.7819], ["Mn", "2e", 0.4547, 0.25, 0.5796], ["Au", "2e", 0.1539, 0.25, 0.6747], ["Au", "2e", 0.3646, 0.25, 0.2902], ["Au", "2e", 0.5582, 0.25, 0.8659], ["Au", "2e", 0.6677, 0.25, 0.1696], ["Au", "2e", 0.7532, 0.25, 0.4866], ["Au", "2e", 0.9743, 0.25, 0.0789]], "relaxed_in": "r²SCAN", "before_relaxation": {"source": "a calculated one from the Alexandria database", "space_group": "P2_1/m", "cell": {"a": 7.869, "b": 4.719, "c": 10.138, "beta": 109.63}, "sites": [["Mg", "2e", 0.0468, 0.25, 0.3835], ["Mg", "2e", 0.2746, 0.25, 0.9871], ["Mg", "2e", 0.8569, 0.25, 0.7839], ["Mn", "2e", 0.4548, 0.25, 0.5833], ["Au", "2e", 0.1541, 0.25, 0.6764], ["Au", "2e", 0.3614, 0.25, 0.2938], ["Au", "2e", 0.561, 0.25, 0.8689], ["Au", "2e", 0.6656, 0.25, 0.1729], ["Au", "2e", 0.7482, 0.25, 0.489], ["Au", "2e", 0.9734, 0.25, 0.0818]]}}, "values": {"formation_energy_eV_per_atom": -0.456, "energy_above_hull_meV_per_atom": 25, "cohesive_energy_eV_per_atom": 3.35, "band_gap_eV": 0.0, "states_at_fermi_level_per_eV_per_atom": 0.32, "unenhanced_sommerfeld_coefficient_mJ_per_K2_per_mol_of_atoms": 0.76, "density_g_per_cm3": 12.57, "volume_Å3_per_atom": 17.29, "magnetic_order": "antiferromagnetic", "kind_of_order_is_decided_in_this_method": false, "net_moment_μB_per_formula_unit": 0.0, "formation_energy_with_spin_orbit_eV_per_atom": -0.465, "band_gap_with_spin_orbit_eV": 0.0, "states_at_fermi_level_with_spin_orbit_per_eV_per_atom": 0.33, "dimensions_of_bonding": 3, "is_polar": false, "nearest_neighbours_Å": {"Mn–Au": 2.72, "Mg–Au": 2.74, "Au–Au": 2.85}, "neighbours": {"Mg1": "9 Au at 2.77 to 2.95 Å, 1 Mn at 3.08 Å and 2 Mg at 3.11 Å [anticuboctahedron]", "Mg2": "11 Au at 2.83 to 2.97 Å and 1 Mg at 3.16 Å [anticuboctahedron]", "Mg3": "8 Au at 2.74 to 2.89 Å, 1 Mn at 3.05 Å and 3 Mg (2 at 3.11 and 1 at 3.16 Å) [anticuboctahedron]", "Mn": "8 Au at 2.72 to 2.83 Å, 2 Mg at 3.05 and 3.08 Å and 2 Mn at 3.08 Å [anticuboctahedron]", "Au1": "5 Mg at 2.77 to 2.94 Å, 1 Mn at 2.83 Å and 6 Au at 2.89 to 3.10 Å [anticuboctahedron]", "Au2 and Au5": "3 Mn at 2.76 to 2.81 Å, 4 Mg at 2.80 to 2.92 Å and 5 Au at 2.95 to 3.10 Å [anticuboctahedron]", "Au3": "1 Mn at 2.72 Å, 4 Mg (1 at 2.74, 2 at 2.84 and 1 at 2.87 Å) and 7 Au at 2.88 to 3.17 Å [anticuboctahedron]", "Au4": "8 Au at 2.85 to 3.04 Å and 4 Mg (1 at 2.94 and 3 at 2.95 Å) [anticuboctahedron]", "Au6": "7 Mg at 2.81 to 2.97 Å and 5 Au at 2.85 to 3.17 Å [anticuboctahedron]"}, "lowest_mixture_of_other_formulas": [{"formula": "Mg2Au3", "space_group": "I4/mmm", "share_of_atoms": 0.75, "formation_energy_eV_per_atom": -0.533, "structure_is_from": "Alexandria"}, {"formula": "Mn2Au3", "space_group": "I4/mmm", "share_of_atoms": 0.25, "formation_energy_eV_per_atom": -0.326, "structure_is_from": "Alexandria"}], "energy_above_that_mixture_meV_per_atom": 25}, "notes_on_the_results": {"notes": ["The magnetic order is undecided, since the lowest states are too close to rank with confidence."]}, "run_times": {"relaxation_and_ground_state": ["The learned potential PET-OMat, first guess at the structure, which DFT may not use (20 atoms): 8 s on 4 vCPUs (AMD EPYC).", "r²SCAN single point (20 atoms, 36 k-points, spin-polarised): 46 s on 4 vCPUs (Intel Xeon).", "r²SCAN single point, 17 runs (spin-polarised): from 19 s to 1.9 min (both of those: 40 atoms, 48 k-points, light settings) on 16 vCPUs, summing to 16 min.", "r²SCAN relaxation, 6 runs (spin-polarised): from 35 s (20 atoms, 280 k-points, 4 steps) to 3.0 min (40 atoms, 140 k-points, 4 steps) on 16 vCPUs, summing to 12 min.", "r²SCAN single point with band energies (40 atoms, 140 k-points, bands at 114 k-points, spin-polarised): 2.0 min on 16 vCPUs (AMD EPYC).", "r²SCAN single point with density of states (40 atoms, 24 k-points, 192-point k-mesh for the density of states, spin-polarised): 89 s on 16 vCPUs (Intel Xeon).", "r²SCAN+SOC single point with density of states (40 atoms, 24 k-points, 192-point k-mesh for the density of states): 13 min on 16 vCPUs (Intel Xeon).", "Together these used 12 vCPU-hours."]}}